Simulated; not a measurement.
{"formula": "Ti4Ta2Sn3C3", "space_group": "C2/c", "property": "plasma frequency and Fermi velocity", "method": {"name": "r²SCAN", "program": "The DFT code and BoltzTraP2 26.3.1", "known_error": "In our tests on 28 metals, its plasma frequencies missed the measured ones by 13% in the median and were mostly too high, most of all in the magnets Fe and FeSn, at 1.7 and 2.6 times the measured."}, "notes": ["The sums over the Fermi surface are at 300 K, without spin–orbit coupling. The plasma frequency is Drude's, unscreened. All electrons are taken to have one mean free path λ, which isn't calculated. Correlations that make electrons heavier are left out.", "The remaining notes are on the crystal's structure and ground state.", "r²SCAN puts grey tin, the reference for Sn, about 0.1 eV per atom too far below white tin, the metal (against the real difference in Mehl et al., arXiv:2010.07168). So a metal's formation energy can be about 0.1 eV too high for each Sn atom, as our fit to measured intermetallics also finds, with a wide scatter. That changes its energy above the hull only where elemental Sn is a competing phase."], "caution": "Some of these results are doubtful; see the notes after them.", "structure": {"cell": {"a": 9.492, "b": 5.489, "c": 14.225, "beta": 102.81}, "sites": [["Ti", "8f", 0.1109, 0.0789, 0.0834], ["Ti", "8f", 0.2203, 0.0853, 0.4166], ["Ta", "8f", 0.0579, 0.4149, 0.9174], ["Sn", "4e", 0, 0.919, 0.25], ["Sn", "8f", 0.1676, 0.4155, 0.2493], ["C", "4c", 0.25, 0.25, 0], ["C", "8f", 0.0837, 0.2488, 0.5]], "relaxed_in": "r²SCAN", "starting_structure": "a calculated one from the Open Quantum Materials Database"}, "values": {"plasma_frequency_eV": 4.15, "rms_fermi_velocity_1e5_m_per_s": 4.55, "resistivity_times_mean_free_path_1e-16_ohm_m2": 15.2, "lowest_plasma_frequency_eV": 2.53, "highest_plasma_frequency_eV": 4.76, "resistivity_times_mean_free_path_along_best_axis_1e-16_ohm_m2": 12.1, "resistivity_times_mean_free_path_along_worst_axis_1e-16_ohm_m2": 29.7}, "ground_state": {"method": "r²SCAN", "program": "dft", "energy_above_hull_meV_per_atom": 26, "magnetic_order": "none"}, "notes_on_the_results": {"notes": ["The plasma frequency is 4.76 eV along b, 4.75 along a and 2.53 normal to the ab plane, with a root mean square of 4.15. On their own k-mesh, these sums have 0.48 states per eV and atom at the Fermi level.", "The resistivity times λ is 12.1 × 10⁻¹⁶ Ω m² along b, 12.3 along a and 29.7 normal to the ab plane, with a harmonic mean of 15.2.", "A check of the slopes at some points suggests that the interpolation makes the plasma frequency about 4% too low."]}, "run_times": {"this_property": ["r²SCAN single point with band energies, 24 runs (24 atoms, 147 k-points): from 29 s (bands at 64 k-points) to 2.3 min (bands at 943 k-points) on 16 vCPUs, summing to 35 min.", "BoltzTraP2, band interpolation and Boltzmann transport, 4 runs (24 atoms): from 4 s (11 bands, 64 irreducible k-points) to 10 s (12 bands, 1,214 irreducible k-points) on 4 vCPUs (Intel Xeon), summing to 26 s.", "BoltzTraP2, band interpolation and Boltzmann transport, 2 runs (24 atoms, 12 bands): 33 s (3,472 irreducible k-points) and 3.7 min (9,434 irreducible k-points) on 32 vCPUs.", "Together these used 12 vCPU-hours."]}}